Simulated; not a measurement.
{"formula": "Sc3In3ZrSe8", "space_group": "R-3m", "property": "point defect", "of": {"defect": "N on Se's site", "site": ["Se", "18h", 0.1662, 0.8338, 0.568]}, "method": {"name": "HSE06 supercell at one k-point, with the atoms held where r²SCAN+rVV10 left them after a search in PBEsol, and corrected for its size", "program": "VASP 6.6.1, with our DFT code for the band gap and the permittivities, and pydefect 0.10.1 for the correction", "known_error": "Only two deep acceptors' levels were checked, which were 0.06 and 0.13 eV deeper than measured; those tests had no host whose gap r²SCAN closes."}, "notes": ["A shallow level's depth isn't the hybrid's own, since the model takes its mass and permittivity from the study in r²SCAN."], "caution": "Some of these results are doubtful; see the notes after them.", "structure": {"cell": {"a": 7.719, "c": 22.773}, "sites": [["Sc", "9d", 0.5, 0, 0.5], ["In", "9e", 0.5, 0, 0], ["Zr", "3b", 0, 0, 0.5], ["Se", "6c", 0, 0, 0.2335], ["Se", "18h", 0.1662, 0.8338, 0.568]], "relaxed_in": "r²SCAN+rVV10", "starting_structure": "a calculated one from the Alexandria database"}, "values": {"host_band_gap_eV": 0.29, "stable_charges": [0, -1], "transition_levels": [{"charges": "0/-1", "above_valence_band_eV": 0.0, "below_conduction_band_eV": 0.29, "kind": "shallow acceptor"}]}, "ground_state": {"method": "r²SCAN+rVV10", "program": "our DFT code", "energy_above_hull_meV_per_atom": 26, "magnetic_order": "none"}, "notes_on_the_results": {"notes": ["Charges from +1 to −1 were calculated, in a supercell of 60 atoms whose images lie 11.7 Å apart. There, at one mean-value k-point, away from Γ, VASP relaxed nine defect structures with PBEsol, and then, with r²SCAN+rVV10, the best at each charge that the defect held. A relaxation stops, often at its first step in the second functional, once it is predicted to gain under 4 meV more in the first or 8 meV in the second, and that gain is counted. One that runs out of steps may have up to 50 meV left. The size correction (after Kumagai and Oba) uses a static permittivity of 26 to 39 by axis, from our DFT code's perturbation theory with r²SCAN. That functional gives this crystal next to no gap, so the permittivity is a rough one, from a coarse k-mesh that avoids the points of high symmetry, and with the response to a field in HSE06. Of two sites it is on the one that is lowest at a charge of −1, by 0.29 eV in PBEsol. Its other charges were started only there, and on another site its levels may differ.", "VASP then ran HSE06 on two of the defect's structures and on the perfect cell, with the atoms held. Those are the states that were stable in r²SCAN or might become so, and the hybrid hasn't tested any other charge. The valence-band top is the perfect cell's highest level, moved by r²SCAN's step from its k-point to the true top, and the gap of 0.3 eV is HSE06's by our DFT code.", "As the Fermi level rises through the gap, the defect's charge goes from 0 to −1. (0/−1) is shallow: no deeper state of its hole was found, and a hydrogen-like model with a calculated band mass of 0.22 free-electron masses binds it by under 0.01 eV. No positive state was found to be stable in the gap.", "Counting from the valence-band top, the study from r²SCAN+rVV10's energies, in the same gap, has (0/−1) shallow, under 0.01 eV from the valence-band top by a hydrogen-like model.", "At a charge of −1, it has 1 Zr at 2.00 Å and 2 Sc at 2.06 Å, where Se had 1 Zr at 2.71 Å, 2 Sc at 2.72 Å and 2 In at 3.16 Å (of which 2 In are now 3.85 to 3.91 Å away), and lies 0.9 Å off the site.", "In HSE06 some of the charge is in a band at a charge of 0, so that state is left out.", "These further numbers aren't settled. A state at a charge of 0 isn't counted, since some of the charge is in a band. If it is counted, then by HSE06's own states, at 0 and −1, (0/−1) lies 0.53 eV inside the valence band. The energy of so spread a hole depends on the cell. At its one k-point, the perfect crystal's highest filled level lies 0.63 eV below the valence-band top, and the hole gains up to 0.08 eV by exchange with itself.", "With so narrow a gap in r²SCAN the bands are far from parabolic, so the band mass is rough, and so is a shallow level's depth. Only the nearest neighbours are listed, so longer bonds may be left out.", "In r²SCAN+rVV10 the crystal's bands meet or nearly do, so its step to the valence-band top is rough.", "The remaining notes are on the crystal's structure and ground state.", "The ground state's bands, in r²SCAN+rVV10, touch or overlap only slightly, and that functional can close a real gap."]}, "run_times": {"this_property": ["Our DFT code, r²SCAN single point, 2 runs (15 atoms): 10 s (25 k-points) and 17 s (100 k-points) on 4 vCPUs (AMD EPYC).", "Our DFT code, r²SCAN single point (15 atoms, 245 k-points): 9 s on 16 vCPUs (AMD EPYC).", "Our DFT code, r²SCAN single point with band energies, 2 runs (15 atoms, 4×4×4 k-mesh): 11 s (bands at 51 k-points) and 30 s (bands at 249 k-points) on 16 vCPUs (AMD EPYC).", "Our DFT code, r²SCAN single point with band energies, 2 runs (15 atoms, 4×4×4 k-mesh): 16 s (bands at 7 k-points) and 23 s (bands at 17 k-points) on 4 vCPUs (AMD EPYC).", "Our DFT code, HSE06 single point with band energies, 2 runs (15 atoms, 50 k-points): 2.0 min (bands at 1 k-point) and 4.1 min (bands at 3 k-points) on 16 vCPUs.", "Our DFT code, r²SCAN single point with band energies (15 atoms, 4×4×4 k-mesh, bands at 4 k-points): 20 s on 4 vCPUs (Intel Xeon).", "Our DFT code, r²SCAN DFPT permittivity and Born charges with their ground state (15 atoms, 25 k-points): 6.4 min on 16 vCPUs (Intel Xeon).", "Our DFT code, HSE06 DFPT permittivity and Born charges with their ground state (15 atoms, 25 k-points): 63 min on 32 vCPUs (Intel Xeon).", "Our DFT code, r²SCAN DFPT Γ-point phonons with their ground state (15 atoms, 25 k-points): 32 min on 16 vCPUs (Intel Xeon).", "pydefect, finite-size charge corrections, 9 runs: 2 to 3 s each on 4 vCPUs, summing to 20 s.", "Its runs, timed or not, include those on the perfect crystal, and the semilocal search for the defect's structures."]}}